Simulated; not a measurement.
{"formula": "DyNiSb", "space_group": "F-43m", "property": "relaxed structure and formation energy", "method": {"name": "r²SCAN", "program": "our DFT code", "known_error": "On compounds of trivalent lanthanides with 4f in the core in our tests, it missed measured volumes by 1.5% and five formation enthalpies by 0.1 eV per atom on average. Its competing phases and elements may have used one too. Put on one zero, their energies agreed within 0.13 meV per atom in nine of ten, but about one magnetic run in fifty ended in another state."}, "notes": ["A learned potential took the relaxation's first steps, and DFT finished it. No distortion of lower symmetry was looked for, except any that an order of spins or orbitals brings, so the crystal may be unstable against one.", "The values with spin–orbit coupling rest on a further run, with no atom moved. All the others leave it out.", "The hull is built from a list of measured and predicted phases of these elements, in the same method. Most of those were relaxed by a learned potential and then loosely by DFT, which in a few left the potential's cell as it was.", "Dy is calculated as trivalent, with its 4f electrons held in the core, so their moment and levels are left out. Its PAW file is pslibrary's, regenerated with an added f projector that was set by agreement with VASP.", "Its values with spin–orbit coupling are our DFT code's without it, plus the changes that VASP finds in r²SCAN, since our DFT code can't add it with our PAW files that hold 4f electrons in the core."], "caution": "Some of these results are doubtful; see the notes after them.", "values": {"formation_energy_eV_per_atom": -1.012, "energy_above_hull_meV_per_atom": 0, "band_gap_eV": 0.42, "gap_is_direct": false, "least_direct_gap_eV": 1.33, "density_g_per_cm3": 9.07, "volume_Å3_per_atom": 20.93, "magnetic_order_without_4f_moments": "none", "formation_energy_with_spin_orbit_eV_per_atom": -1.008, "band_gap_with_spin_orbit_eV": 0.4, "least_direct_gap_with_spin_orbit_eV": 1.24, "dimensions_of_bonding": 3, "is_polar": false, "nearest_neighbours_Å": {"Dy–Ni": 2.73, "Ni–Sb": 2.73}, "neighbours": {"Dy": "4 Ni at 2.73 Å and 6 Sb at 3.15 Å", "Ni": "4 Dy at 2.73 Å and 4 Sb at 2.73 Å", "Sb": "4 Ni at 2.73 Å and 6 Dy at 3.15 Å"}, "lowest_mixture_of_other_formulas": [{"formula": "DySb", "space_group": "Fm-3m", "share_of_atoms": 0.667, "formation_energy_eV_per_atom": -1.378, "structure_is_from": "the Materials Project"}, {"formula": "Ni", "share_of_atoms": 0.333}], "energy_above_that_mixture_meV_per_atom": -93}, "measured": ["Measured at an unlisted temperature: a = 6.308 Å (Proc. Rare Earth Res. Conf., 11th 2, 642, 1974; COD 1524279). The relaxed volume is 0.1% larger.", "The measured magnetic order of its Dy atoms is antiferromagnetic, with k = (1/2, 1/2, 1/2), by neutron diffraction, on a polycrystal, at low temperature (quoted by Agarwal et al., arXiv:2603.07702, 2026). The calculation holds the 4f electrons of Dy in the core, and so leaves out their moments.", "The measured Néel temperature of its Dy atoms is 3.1 K, by magnetic susceptibility, on a polycrystal (Synoradzki et al., Acta Physica Polonica A, 2018). The calculation holds the 4f electrons of Dy in the core, and so leaves out their moments.", "The measured Weiss temperature is −10.2 K, from the magnetic susceptibility, on a single crystal (Agarwal et al., arXiv:2603.07702, 2026). The calculation holds the 4f electrons of Dy in the core, and so leaves out their moments.", "The measured effective moment of the f ion is 10.4 μB, fitted above 100 K, from the magnetic susceptibility, on a single crystal (Agarwal et al., arXiv:2603.07702, 2026).", "A real order can be non-collinear, or repeat over a longer distance than any of the few arrangements that are calculated.", "Measured: band gap 0.13 eV (quoted experiment).", "Measured: volume 20.92 Å³/atom (diffraction)."], "structure": {"cell": {"a": 6.309}, "sites": [["Dy", "4a", 0, 0, 0], ["Ni", "4c", 0.25, 0.25, 0.25], ["Sb", "4b", 0.5, 0.5, 0.5]], "relaxed_in": "r²SCAN", "before_relaxation": {"source": "a measured one from the Crystallography Open Database", "space_group": "F-43m", "cell": {"a": 6.308}, "sites": [["Dy", "4a", 0, 0, 0], ["Ni", "4c", 0.25, 0.25, 0.25], ["Sb", "4b", 0.5, 0.5, 0.5]]}}, "notes_on_the_results": {"notes": ["With a gap as narrow as this crystal's, r²SCAN can put the wrong valley lowest, as it does in Ge.", "The formation energy is relative to hcp Dy (with weak ferromagnetic 5d moments in r²SCAN; another order or stacking of that metal may lie slightly lower), ferromagnetic fcc Ni and rhombohedral Sb.", "Learned potentials relaxed some other structures of this formula and put them higher, and DFT didn't calculate them, so one may still be lower. The nearest is in space group P6_3/mmc, and is estimated to lie about 55 meV per atom higher.", "The relaxed crystal is itself among the listed phases, one from the Materials Project, and the Materials Project or the COD lists a sample in its space group.", "Formation energies here have false steps from one lanthanide to the next. The energy above the hull mostly cancels these steps. These calculations overstate the lanthanides' contraction. In our r²SCAN tests against measured cells, insulators' volumes were typically 2% too large with Pr or Nd and 1 to 2% too small with Dy to Tm, against 0.5% too large with Y, La or Lu.", "No moments survive from a start with parallel spins.", "The band gap is indirect, from Γ to X. The least direct gap lies at a point near k = (0.17, 0.06, 0). Here k is in the reciprocal axes of the conventional cell.", "In VASP's r²SCAN, the gap with spin–orbit coupling is 0.40 eV, against 0.42 eV without it.", "Without spin–orbit coupling, a narrow gap in r²SCAN of a compound of Sb, Te, Hg or Tl can be too wide as well as too narrow."]}, "run_times": {"relaxation_and_ground_state": ["Our DFT code, r²SCAN single point, 3 runs (3 atoms): from 4 s (5×5×5 k-mesh, spin-polarised) to 4 s (9×9×9 k-mesh) on 4 vCPUs (AMD EPYC), summing to 12 s.", "Our DFT code, r²SCAN relaxation (3 atoms, 7×7×7 k-mesh, 4 steps): 4 s on 4 vCPUs (AMD EPYC).", "Our DFT code, r²SCAN single point with band energies, 3 runs (3 atoms, 7×7×7 k-mesh): from 3 s (bands at 11 k-points) to 4 s (bands at 73 k-points) on 4 vCPUs (AMD EPYC), summing to 10 s."]}}